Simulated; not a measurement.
{"formula": "ZnO", "space_group": "I4/m", "property": "relaxed structure and formation energy", "method": {"name": "r²SCAN", "program": "dft", "known_error": "On oxides and halides in our tests, it missed measured formation enthalpies by 0.07 eV per atom and volumes by 1% on average. Its competing phases and elements may have used any of our builds. Put on one zero, their energies agreed within 0.13 meV per atom in nine of ten, but about one magnetic run in fifty ended in another state."}, "notes": ["A learned potential took the relaxation's first steps, and DFT finished it. No distortion of lower symmetry was looked for, except any that an order of spins or orbitals brings, so the crystal may be unstable against one.", "The hull is built from a list of measured and predicted phases of these elements, in the same method. Most of those were relaxed by a learned potential and then loosely by DFT, which in a few left the potential's cell as it was.", "The formation energy is relative to hcp Zn and O₂ molecules.", "The gap of an oxide of Zn, Cd, In or tetravalent Sn in r²SCAN is often half the real one."], "values": {"formation_energy_eV_per_atom": -1.521, "energy_above_hull_meV_per_atom": 116, "cohesive_energy_eV_per_atom": 3.68, "band_gap_eV": 1.51, "gap_is_direct": true, "least_direct_gap_eV": 1.51, "density_g_per_cm3": 4.82, "volume_Å3_per_atom": 14.02, "magnetic_order": "none", "dimensions_of_bonding": 3, "is_polar": false, "nearest_neighbours_Å": {"Zn–O": 1.9}, "neighbours": {"Zn": "4 O (1 at 1.90, 2 at 2.00 and 1 at 2.02 Å) [ZnO₄, with angles of 90, 113, 114 and 134°]", "O": "4 Zn (1 at 1.90, 2 at 2.00 and 1 at 2.02 Å)"}, "shortest_distances_of_other_pairs_Å": {"Zn–Zn": 2.84}, "lowest_mixture_of_other_formulas": [{"formula": "ZnO2", "space_group": "Pa-3", "share_of_atoms": 0.75, "formation_energy_eV_per_atom": -0.887, "structure_is_from": "the Materials Project"}, {"formula": "Zn", "share_of_atoms": 0.25}], "energy_above_that_mixture_meV_per_atom": -855}, "measured": ["Measured on ZnO (P63mc): band gap 3.3 eV (298 K).", "Measured on ZnO (wurtzite, P63mc): band gap 3.37 eV (bulk).", "Measured on ZnO (phase not stated): band gap 3.37 eV (bulk literature value).", "Measured on ZnO (P63mc): band gap 3.2 eV (300 K).", "Measured on ZnO (P63mc): band gap 3.4 eV (0 K).", "Measured on ZnO (wurtzite, P63mc): band gap 3.37 eV.", "Measured on ZnO (P63mc): cohesive energy 173.8 kcal/mol.", "Measured on ZnO (P63mc): cohesive energy 3.8 eV per atom (heat of atomization, solid oxide).", "Measured on ZnO (P63mc): cohesive energy 728.18 kJ/mol (standard enthalpy of atomisation at 298 K).", "Measured on ZnO (P63mc): density 5.6 g/cm³ (pigment).", "Measured on ZnO (zincite, P63mc): density 5.66 g/cm³ (293 K).", "Measured on ZnO (phase not stated): density 5.68 g/cm³ (single crystal, hexagonal, class 6mm).", "Measured on ZnO (wurtzite, P63mc): formation enthalpy -350 kJ/mol (300 K).", "Measured on ZnO (zincite, P63mc): formation enthalpy -348.3 kJ/mol (298 K).", "Measured on ZnO (zincite, P63mc): formation enthalpy -348.3 kJ/mol, or -1.805 eV/atom (298 K).", "Measured on ZnO (P63mc): volume 11.80 Å³/atom (diffraction).", "Measured on ZnO (P63mc): volume 11.90 Å³/atom (298 K, diffraction)."], "structure": {"cell": {"a": 8.197, "c": 3.338}, "sites": [["Zn", "8h", 0.1158, 0.2912, 0], ["O", "8h", 0.1156, 0.7121, 0]], "relaxed_in": "r²SCAN", "before_relaxation": {"source": "a calculated one from the Alexandria database", "space_group": "I4/m", "cell": {"a": 8.335, "c": 3.391}, "sites": [["Zn", "8h", 0.1151, 0.2904, 0], ["O", "8h", 0.1162, 0.7119, 0]]}}, "notes_on_the_results": {"notes": ["Through its 4 O, Zn shares edges with 2 Zn, and corners with 8 Zn (Zn–O–Zn 112 to 136°).", "The crystal lies 116 meV per atom above another structure of this formula, a measured one (COD 2300450) in space group P6_3mc. That structure has a formation energy of −1.636 eV per atom and 11.8 Å³ per atom, and is listed with 4 atoms in its primitive cell. On its own mesh of k-points, that structure's gap is 1.2 eV in r²SCAN.", "No moments survive from a start with parallel spins.", "The band gap is direct, at Γ."]}, "run_times": {"relaxation_and_ground_state": ["The learned potential PET-MAD, first guess at the structure, which DFT may not use (8 atoms): 10 s on 4 vCPUs (Intel Xeon).", "r²SCAN single point, 2 runs (8 atoms): 8 s (375 k-points) and 11 s (81 k-points, spin-polarised) on 4 vCPUs (Intel Xeon).", "r²SCAN relaxation (8 atoms, 81 k-points, 5 steps): 7 s on 4 vCPUs (Intel Xeon).", "r²SCAN single point with band energies, 2 runs (8 atoms, 81 k-points): 11 s (bands at 3 k-points) and 24 s (bands at 101 k-points) on 4 vCPUs (Intel Xeon).", "Together these used 4.7 vCPU-minutes."]}}